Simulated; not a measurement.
{"fragment": "cyclo[C(CH3)(NCH3)N(CH3)Si]", "formula": "SiC4H9N2", "face": "Ru(10-11)", "about": "Part of a network of reactions for the thermal atomic layer deposition of Ru on itself. The slab was cut from the crystal at rev-vdW-DF2's lattice (a = 2.711, c = 4.276 Å), and is 6.5 Å thick, with its lowest 50% of atoms held. In rev-vdW-DF2 its surface energy is 10% above that of the lowest face that was tried, (0001). In rev-vdW-DF2's tests of this slab with Cl, CO and an adatom, a finer k-mesh than the energies' moved an energy of adsorption by up to 0.02 eV (1.0%), a wider cell (where the site was the same) by 0.008 eV (0.4%), and more held layers by 0.09 eV (4.8%), where the percentages are of those energies' mean size.", "method": "Plane-wave PAW DFT. rev-vdW-DF2 made the structures and vibrations, from starts that learned potentials proposed, and r²SCAN+rVV10, optB88-vdW and RPBE are single points on those structures. optB88-vdW is close kin to rev-vdW-DF2, so their agreement shows little, and RPBE has no dispersion, so it binds large fragments too weakly. A star marks what is adsorbed. Each fragment is alone in its cell on a clean face, where a film that grows is crowded and rough. Energies are electronic, with no zero-point energy unless they say so. The slab is Ru56, with its lowest 28 atoms held, in a cell of 0.93 nm² by 25 Å, with a dipole correction. Its k-mesh is 2×2 shifted for structures and 3×3 for energies, which are extrapolated from a Gaussian smearing of 0.2 eV. Each energy had a search for lower electronic states. rev-vdW-DF2's also tested for a magnet, and the other methods have spin only where it found one. Free molecules and solids were relaxed in rev-vdW-DF2 too, in cells and meshes of their own, and each method has one cutoff for them and the slab. Atoms count as bonded within 1.22 times the sum of their covalent radii plus 0.1 Å, and hollows of different stacking aren't told apart. Wavenumbers are with the slab held still, so by the reduced mass the stretch of a bond to one of its atoms is too low, by up to about half where that atom is much the lighter.", "search": "The learned potential PET-MAD relaxed 112 starts, which were made by docking it at random sites. It then tried 96 changes to the lowest. Another learned potential relaxed 144 more starts. DFT relaxed 3 of the proposed structures.", "known_errors": ["Against 9 binding energies of H, O and small molecules on Ru, Rh and Ir, derived from measurements, the mean absolute error was 0.33 eV (29% of the mean size) in rev-vdW-DF2, 0.49 (43%) in r²SCAN+rVV10, 0.33 (29%) in optB88-vdW and 0.29 (25%) in RPBE. In rev-vdW-DF2, all of them were too strong. RPBE's error is mostly that of NH₃ and two alkanes, which it binds too weakly or not at all. In rev-vdW-DF2, 7 differences between them of over 0.2 eV (0.61 on average) were 25% off, and 100% had the right sign. So rev-vdW-DF2 missed our pass mark (0.2 eV and 25%, with differences under 50% off and 85% right in sign). Trends between faces are barely tested. No measured case had a halogen, a precursor or a large ligand, or was on Mo or a compound.", "A random 75 early fragments were searched again, about three times as hard and from another seed. In rev-vdW-DF2 that found a state over 0.1 eV lower (3% of a mean formation energy) in 6 of them, by at most 0.8 eV. The larger ones among them had had about 50 to 65 starts on PET-MAD, where later ones have 112."], "first_starts_that_became_something_else_on_PET-MAD": {"SiN(C(CH3)(NCH3))(CH3)*": 63, "[CH3][N]1[Si]2[N]([CH3])[C]12[CH3]*": 13, "Me-amd* + Si*": 6, "SiC(CH3)(NCH3)2*": 4, "others": 3}, "formation_energy_eV": {"reaction": "4 CH4(g) + 2 NH3(g) + SiH4(g) → cyclo[C(CH3)(NCH3)N(CH3)Si]* + 8.5 H2(g)", "rev-vdW-DF2": 0.72, "r²SCAN+rVV10": 1.0, "optB88-vdW": 0.85, "RPBE": 3.43, "range": "2.71 eV, 181% of their mean size (0.28 eV without RPBE)", "signs": "agree"}, "in_rev-vdW-DF2": {"bonded": "N to 2 Ru; C to 1 Ru; Si to 4 Ru", "bonds_to_the_slab_Å": {"N5–Ru(s)": [2.11, 2.13], "C6–Ru(s)": [2.21], "Si11–Ru(s)": [2.37, 2.41, 2.42, 2.45]}, "own_bonds_Å": {"C1–N5": 1.48, "N5–C6": 1.47, "C6–C7": 1.53, "C6–Si11": 2.41, "C6–N12": 1.48, "Si11–N12": 1.72, "N12–C13": 1.45}, "bader_charge_e": 0.0, "bader_charges_e": {"C1": 0.3, "N5": -0.96, "C6": 0.44, "C7": 0.0, "Si11": 1.19, "N12": -1.4, "C13": 0.35}, "work_function_eV": {"clean": 5.2, "with_it": 4.13}, "d_band_centre_of_the_bonded_atoms_when_clean_eV": -1.38, "largest_move_of_a_slab_atom_Å": 0.1, "wavenumbers_cm-1": "54 113 128 133 149 187 227 230 246 258 264 283 293 326 351 472 510 615 696 769 824 988 1004 1039 1068 1070 1088 1124 1140 1199 1330 1371 1396 1401 1414 1422 1432 1435 1456 2867 2903 2909 2927 2965 2974 2998 3005 3009", "structure_Å": "C1 0.00 0.00 2.83; H2 -0.18 -0.93 3.39; H3 1.04 0.00 2.47; H4 -0.14 0.86 3.51; N5 -0.91 0.09 1.68; C6 -2.35 0.26 1.94; C7 -2.69 1.56 2.66; H8 -3.78 1.69 2.70; H9 -2.32 1.56 3.70; H10 -2.25 2.44 2.16; Si11 -4.06 -1.31 1.30; N12 -3.03 -0.87 2.61; C13 -3.13 -1.02 4.05; H14 -3.66 -1.96 4.26; H15 -3.69 -0.20 4.53; H16 -2.13 -1.09 4.52; Ru(s) -0.59 -1.25 0.07; Ru(s) -0.57 1.43 0.06; Ru(s) -2.84 0.14 -0.20; Ru(s) -2.80 -2.66 -0.27; Ru(s) -5.54 -2.70 0.07; Ru(s) -5.57 0.13 0.03"}, "doubts": ["Some of these results are doubtful; see the notes after them."], "notes_on_the_results": {"doubts": ["It has a pose 0.10 eV lower in rev-vdW-DF2 that counts as broken, though its C–Si distance is only 2.58 Å, so its energy depends on where a bond is taken to end.", "In DFT 1 of its 3 starts didn't stay whole, and the lowest of those became SiN(C(CH3)(NCH3))(CH3)*, so this minimum may be a high and short-lived one, whose energy is no guide to how strongly the face binds it."]}, "run_times": ["a search for a fragment's poses with the learned potential PET-MAD (72 atoms): 909 s on 16 vCPUs (Intel Xeon).", "relaxations with a learned potential, and not DFT (72 atoms): 33 s on one shared H100.", "rev-vdW-DF2 relaxation of a slab, 4 runs (56 to 72 atoms): 27 to 320 s each on 16 vCPUs (AMD EPYC, Intel Xeon).", "rev-vdW-DF2 single point on a slab, with a search for lower electronic states, 3 runs (56 to 72 atoms): 19 to 386 s each on 16 vCPUs (AMD EPYC).", "r²SCAN+rVV10 single point on a slab, with a search for lower electronic states, 2 runs (56 to 72 atoms): 107 to 449 s each on 16 vCPUs (AMD EPYC, Intel Xeon).", "optB88-vdW single point on a slab, with a search for lower electronic states, 2 runs (56 to 72 atoms): 49 to 68 s each on 16 vCPUs (AMD EPYC, Intel Xeon).", "RPBE single point on a slab, with a search for lower electronic states, 2 runs (56 to 72 atoms): 29 to 69 s each on 16 vCPUs (AMD EPYC, Intel Xeon).", "rev-vdW-DF2 force constants of an adsorbate by finite differences in the DFT code, 3 runs (72 atoms): 316 to 571 s each on 16 vCPUs (AMD EPYC)."]}